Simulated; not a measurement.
{"formula": "LaY2MgCo", "space_group": "P4/mmm", "property": "plasma frequency and Fermi velocity", "method": {"name": "r²SCAN", "program": "The DFT code and BoltzTraP2 26.3.1", "known_error": "In our tests on 28 metals, its plasma frequencies missed the measured ones by 13% in the median and were mostly too high, most of all in the magnets Fe and FeSn, at 1.7 and 2.6 times the measured."}, "notes": ["BoltzTraP2 interpolated the bands from 343 irreducible k-points. The sums over the Fermi surface are at 300 K, without spin–orbit coupling. The plasma frequency is Drude's, unscreened. All electrons are taken to have one mean free path λ, which isn't calculated. Correlations that make electrons heavier are left out.", "These are the figures of the magnetic order that is given, and can change much with that order.", "The remaining notes are on the crystal's structure and ground state.", "r²SCAN puts the magnetic metals Cr, Fe and Co too low in energy beside many of their compounds, so one that has been made can seem unstable, most of all where that element is among its competing phases."], "caution": "The crystal's structure or ground state is in some doubt; see the notes after the results.", "structure": {"cell": {"a": 5.344, "c": 5.165}, "sites": [["La", "1a", 0, 0, 0], ["Y", "2e", 0, 0.5, 0.5], ["Mg", "1c", 0.5, 0.5, 0], ["Co", "1b", 0, 0, 0.5]], "relaxed_in": "r²SCAN", "starting_structure": "a calculated one from the Alexandria database"}, "values": {"plasma_frequency_eV": 3.48, "rms_fermi_velocity_1e5_m_per_s": 3.21, "resistivity_times_mean_free_path_1e-16_ohm_m2": 14.9, "lowest_plasma_frequency_eV": 3.36, "highest_plasma_frequency_eV": 3.71, "resistivity_times_mean_free_path_along_best_axis_1e-16_ohm_m2": 13.6, "resistivity_times_mean_free_path_along_worst_axis_1e-16_ohm_m2": 15.6, "spin_polarisation_of_current_percent": 8}, "ground_state": {"method": "r²SCAN", "program": "dft", "energy_above_hull_meV_per_atom": 114, "magnetic_order": "ferromagnetic", "kind_of_order_is_decided_in_this_method": false}, "notes_on_the_results": {"notes": ["The plasma frequency is 3.36 eV in the ab plane and 3.71 along c, with a root mean square of 3.48.", "The resistivity times λ is 15.6 × 10⁻¹⁶ Ω m² in the ab plane and 13.6 along c, with a harmonic mean of 14.9.", "The mean plasma frequency is 2.56 eV for the majority spin and 2.36 eV for the minority spin, which add in squares. In these sums the two spins have 0.87 and 0.45 states per eV and atom, with root-mean-square velocities of 2.91 and 3.72 × 10⁵ m/s. With one relaxation time, the current's spin polarisation is 8%, in favour of the majority spin.", "The remaining notes are on the crystal's structure and ground state.", "The magnetic order is undecided, since the lowest states are too close to rank with confidence. DFT often gives a metal weak moments that the real one lacks, so this one's may not be real."]}, "run_times": {"this_property": ["r²SCAN single point with band energies (5 atoms, 588 k-points, bands at 60 k-points, spin-polarised): 57 s on 4 vCPUs (Intel Xeon).", "r²SCAN single point with band energies, 4 runs (5 atoms, 588 k-points, spin-polarised): from 11 s (bands at 140 k-points) to 34 s (bands at 320 k-points) on 16 vCPUs, summing to 78 s.", "BoltzTraP2, band interpolation and Boltzmann transport, 3 runs (5 atoms, 10 bands): from 4 s (60 irreducible k-points) to 6 s (343 irreducible k-points) on 4 vCPUs (AMD EPYC), summing to 14 s.", "Together these used 26 vCPU-minutes."]}}